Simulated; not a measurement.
{"material": "amorphous C₉₅Si₅ at 3.284 g/cm³", "nominal_atomic_percent": {"C": 95.0, "Si": 5.0}, "how_its_cells_were_made": "Learned potentials (NEPs) cooled 6 melts of about 100 atoms (starting temperature 5400 to 6400 K) at 54 to 750 K/ps, at the stated density. Of several coolings of each, the amorphous one of lowest energy was annealed by the learned potential PET-MAD. The amorphous ones were 5 from NEP89. VASP, in r²SCAN+rVV10 without spin, then relaxed each glass's atoms at 0 K. Springs hindered gas molecules from forming while it was hot. The density is an input. So fast a quench leaves far more dangling bonds than a real film has, and the composition may really crystallise or unmix.", "remarks": ["Some of these results are doubtful; see the notes after them."], "cell": "Number 3 of 5. One cell's values scatter about the glass's.", "atoms_in_the_cell": {"C": 95, "Si": 5}, "structure": {"method": "A learned potential's quench, last relaxed in r²SCAN+rVV10 by our DFT code.", "cubic_cell_side_angstrom": 8.653, "positions_angstrom": {"C": [[6.23, 3.82, 8.53], [5.64, 3.23, 6.27], [3.92, 0.66, 4.29], [8.65, 0.31, 1.89], [8.17, 1.71, 2.06], [5.1, 0.59, 8.04], [0.96, 7.0, 7.01], [1.61, 4.93, 2.29], [8.0, 5.53, 0.82], [5.68, 2.31, 3.6], [2.94, 0.67, 6.58], [5.14, 3.16, 7.72], [6.93, 1.9, 1.29], [5.02, 7.8, 5.77], [7.87, 2.0, 5.92], [7.1, 4.56, 2.79], [8.21, 3.49, 6.14], [0.56, 3.18, 3.67], [0.64, 6.39, 4.19], [2.04, 1.43, 2.73], [6.28, 5.74, 2.49], [4.16, 8.42, 6.96], [7.74, 7.72, 1.78], [6.65, 5.27, 5.21], [0.58, 3.83, 2.21], [0.3, 4.0, 7.5], [1.9, 7.52, 3.06], [7.95, 4.3, 1.66], [5.24, 0.1, 1.99], [2.82, 6.23, 5.21], [8.04, 2.29, 3.43], [8.21, 6.5, 7.08], [0.79, 0.56, 0.58], [4.66, 3.92, 5.26], [4.49, 5.4, 8.24], [2.79, 3.69, 7.05], [5.86, 5.24, 8.59], [1.91, 7.24, 4.56], [3.27, 1.31, 5.32], [6.54, 6.01, 0.96], [5.26, 0.05, 4.5], [3.34, 0.88, 3.06], [2.79, 6.98, 0.85], [7.34, 6.6, 5.63], [1.01, 6.29, 2.69], [0.68, 2.64, 1.29], [4.01, 4.09, 7.81], [3.17, 7.47, 2.26], [4.29, 6.59, 5.02], [4.45, 3.11, 4.0], [2.45, 4.86, 4.68], [6.32, 1.9, 6.07], [7.75, 1.28, 4.48], [7.27, 3.26, 0.71], [8.65, 0.06, 4.33], [8.53, 0.92, 6.76], [5.57, 7.86, 3.25], [3.82, 0.11, 2.05], [0.12, 6.65, 1.47], [0.08, 4.08, 4.81], [4.11, 4.15, 2.93], [6.94, 7.15, 3.06], [5.18, 5.32, 4.8], [5.45, 8.21, 0.57], [6.75, 7.46, 0.55], [7.99, 7.22, 4.33], [6.33, 1.04, 7.38], [6.81, 4.78, 7.61], [5.65, 1.62, 2.1], [3.03, 2.61, 4.69], [1.7, 4.63, 7.43], [6.18, 1.25, 4.66], [7.26, 8.64, 6.93], [8.58, 1.36, 8.2], [4.26, 3.59, 1.59], [7.17, 1.43, 8.56], [3.13, 3.8, 5.57], [3.73, 4.39, 0.54], [2.0, 2.77, 3.59], [1.01, 5.2, 5.04], [6.78, 4.24, 6.29], [8.12, 5.22, 7.93], [0.96, 0.16, 3.04], [0.02, 2.89, 8.6], [2.61, 4.29, 3.24], [4.37, 6.84, 3.36], [7.21, 7.44, 7.74], [6.42, 7.53, 6.33], [1.77, 1.65, 1.12], [1.66, 5.81, 6.41], [4.66, 2.35, 1.28], [4.54, 1.93, 8.48], [7.42, 4.48, 4.22], [6.84, 3.27, 3.53], [4.96, 5.47, 3.22]], "Si": [[4.11, 7.18, 8.36], [1.25, 7.52, 0.15], [1.22, 8.48, 5.85], [2.22, 5.24, 0.6], [2.76, 1.95, 8.01]]}}, "density": {"method": "It's an input.", "g_per_cm3": 3.28}, "pressure": {"method": "The static pressure at that density, in r²SCAN+rVV10 by our DFT code.", "known_error": "It was within 1.5 GPa of VASP's in 19 films. It depends on the quench, and isn't a prediction of a deposited film's stress.", "caution": "Some of these results are doubtful; see the notes after them.", "gpa": 13.5, "notes_on_the_results": {"caution": ["At this density the quenched network is strongly compressed, so the values below aren't those of a film that is free of stress."]}}, "thermal_conductivity": {"method": "Calculated by the harmonic theory of Allen and Feldman, in r²SCAN+rVV10 without spin, by our plane-wave PAW DFT code. That relaxed the cell's atoms again at its volume, to 0.003 eV/Å, and found its force constants by perturbation theory, at 500 eV and the k-point (¼, ¼, ¼). They were interpolated to 4×4×4 wavevectors. The long-ranged forces of the Born charges are left out in this cell, where the filled and empty levels at that k-point, which may be a defect's, lie within 0.5 eV, and the levels there are smeared by 0.05 eV. A mode's diffusivity sums its couplings to the others by the heat flux, and we gave that sum's delta function a Gaussian's standard deviation of 3 meV, which is four spacings of the lower half of the modes. The modes have Bose–Einstein statistics, and the structure is frozen at every temperature. Anharmonicity, the long free paths of sound waves, any electrons' heat and a film's interfaces are left out.", "known_error": "It failed its check, and can read far too low. For 17 films of silicon nitride, silicon and carbon at room temperature, it gave a median 0.7 of the measured value, and 0.4 to 1.0 for eight in ten. It told them apart no better than one constant does. Hydrogenated silicon came out at a third of the measured value, and a bulk diamond-like carbon at under a tenth. Three carbon films read 0.8 to 1.5 at room temperature, and 0.4 to 0.9 at 100 K.", "cautions": ["Some of these results are doubtful; see the notes after them."], "at_300_k_w_per_m_k": 2.18, "along_x_y_and_z_at_300_k_w_per_m_k": [1.96, 2.32, 2.27], "by_temperature_w_per_m_k": {"100 K": 0.473, "150 K": 0.929, "200 K": 1.39, "250 K": 1.82, "300 K": 2.18, "400 K": 2.74, "500 K": 3.11, "600 K": 3.35}, "notes_on_the_results": {"cautions": ["In this cell, halving or doubling the Gaussian changes the value at 300 K by 21%.", "In this cell, halving or doubling the Gaussian changes the value at 100 K by 56%."]}}, "notes_on_the_results": {"remarks": ["1 of the 6 melts ended with crystallites or stacked layers, and is left out."]}, "run_times": ["r²SCAN+rVV10 relaxation, perturbation theory and Allen–Feldman sums in our DFT code (100 atoms): 273 s on 16 vCPUs (AMD EPYC)."]}